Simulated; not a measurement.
{"material": "Ni₂In₃ on CdSe(0001)", "family": "metallic compounds on III–V and II–VI semiconductors", "design": {"semiconductor": "CdSe", "face": "(0001)", "contact": "Ni2In3"}, "name": "Ni₂In₃ on CdSe(0001)", "semiconductor": "CdSe", "semiconductor_face": "(0001)", "contact": "Ni2In3", "contact_structure": "relaxed from COD 1538148", "contact_space_group": "P-3m1", "spin": "none, so any magnetic order is left out", "terminating_element": null, "segregated_element": null, "method": "Periodic cells of alternating semiconductor and contact, each with two interfaces and its own orientation of the contact, which takes the strain. The learned potential PET-MAD chose each cell's endings and arrangement. Our DFT code then relaxed all but the semiconductor's middle in r²SCAN (PAW, 480 eV). A barrier joins r²SCAN's Fermi level to the bulk's HSE06 band edges through the electrostatic potential in that middle, with spin–orbit coupling in the valence edge. It is the named face's, and the interface energy is the mean of that face's and the opposite one's. The interface energy is against the bulk semiconductor and the strained contact, whose strain energy is the learned potential's, at the chemical potentials given, which are in the middle of any range that is left free, and against the pure element for any added atoms. That with no reservoir has each cell at the potentials that favour it least, of those that the two crystals allow. A relaxation has settled once its forces are under 0.12 eV/Å and the next step promises under 0.03 eV, or once they are under 0.35 eV/Å and two steps have gained under 0.03 eV.", "check_against_measurements": {"summary": "This method failed its comparison with measurements on such contacts. Against 47 published barriers of cleanly laid contacts on III–V crystals, nearly all pure metals and two on an antimony-covered face, it was 0.30 eV off (root mean square), and 0.19 eV too low on average. The difference between two contacts on one crystal was 0.22 eV off, which is worse than the 0.17 eV of predicting none, though the difference between two semiconductors under one metal did beat that. These compounds, the ordered alloys and interface energies are unchecked. So these values are this method's, and aren't known to be a real contact's.", "properties": {}}, "notes": ["with one cell, the barrier is that of the arrangement found, and another search could give a different one", "on this polar face the barrier is rough, as the potential's slope in the semiconductor's middle is followed in a straight line to the face", "every interface is clean and at 0 K; the search lets the outer 3 to 4 Å of each crystal mix, which for a reactive metal can take up most or all of the contact, as that may be only 11 Å thick", "the search is short and can miss the lowest arrangement, and the barriers have no image lowering or band bending", "the k-mesh is shifted to leave out the zone's centre, so states at a band's very edge aren't sampled; a negative barrier means that the Fermi level lies in the band, and its size is rough", "VASP supplied the band edges' small steps from the k-mesh to the true extrema, and the spin–orbit shift", "the search could add or remove outer atoms, so the element that meets the contact needn't be the one that usually ends this face", "the comparison with measurements above has no II–VI crystal; in a separate one, electron barriers on ZnS, ZnTe and CdTe were nearly 0.4 eV too low"], "caution": "Some of these results are doubtful; see the notes after them.", "electron_barrier_eV": 0.2, "hole_barrier_eV": 1.22, "hse06_band_gap_eV": 1.41, "interface_energy_J_per_m2": 0.47, "interface_energy_with_no_reservoir_J_per_m2": 1.02, "values_are": "means over the cells", "cells_without_a_result": 0, "barrier_standard_error_eV": 0.14, "barrier_standard_error_is": "from the 0.14 eV by which such a contact's cells usually scatter", "chemical_potentials_against_the_elements_eV": {"Cd": -0.76, "Se": -0.76, "Ni": -0.28, "In": -0.19}, "cells": [{"contact_face": "(0001)", "contact_strains_percent": [-0.9, -0.9], "area_angstrom2": 49.1, "formula": "Cd21In24Ni12Se24", "electron_barrier_eV": 0.2, "hole_barrier_eV": 1.22, "interface_energy_J_per_m2": 0.47, "rough_electron_barrier_at_the_opposite_face_eV": -0.45, "k_mesh": [4, 4, 1], "largest_force_eV_per_angstrom": 0.066, "relaxation_settled": true, "thickest_mixed_layer_angstrom": 0.0, "contact_atoms": 36, "contact_atoms_over_3.6_angstrom_from_the_semiconductors": 30, "structure_from_the_learned_potential": {"lattice_angstrom": [[0.0, 7.528, 0.0], [-6.519, -3.764, 0.0], [2.16, 3.749, 40.9]], "species": ["Ni", "Ni", "Ni", "In", "In", "In", "In", "In", "In", "Se", "Se", "Se", "Cd", "Cd", "Cd", "Se", "Se", "Se", "Cd", "Cd", "Cd", "Se", "Se", "Se", "Cd", "Cd", "Cd", "Se", "Se", "Se", "Cd", "Cd", "Cd", "Se", "Se", "Se", "Cd", "Cd", "Cd", "Se", "Se", "Se", "Cd", "Cd", "Cd", "Se", "Se", "Se", "Cd", "Cd", "Cd", "Se", "Se", "Se", "In", "In", "In", "In", "In", "In", "Ni", "Ni", "Ni", "In", "In", "In", "Ni", "Ni", "Ni", "In", "In", "In", "In", "In", "In", "Ni", "Ni", "Ni", "In", "In", "In"], "cartesian_positions_angstrom": [[-6.496, -1.232, -18.024], [-4.337, 2.501, -18.024], [-2.185, -1.228, -18.021], [-1.931, 1.406, -16.875], [-4.34, 4.754, -16.876], [-0.235, 5.173, -16.878], [-5.94, -0.906, -15.429], [-4.346, 1.856, -15.422], [-2.762, -0.902, -15.42], [-6.5, -1.231, -12.856], [-2.188, -1.234, -12.851], [-4.344, 2.503, -12.85], [0.002, 0.014, -11.97], [-2.17, 3.775, -11.968], [-4.343, 0.011, -11.844], [-2.172, 3.771, -9.326], [-0.0, 0.007, -9.328], [-4.346, 0.007, -9.236], [-6.534, -1.257, -8.388], [-2.157, 6.271, -8.388], [-4.345, 2.535, -8.388], [-6.519, -1.255, -5.757], [-2.173, 6.273, -5.757], [-4.346, 2.509, -5.757], [-4.346, 0.0, -4.877], [0.0, 0.0, -4.877], [-2.173, 3.764, -4.877], [-4.346, 0.0, -2.212], [0.0, 0.0, -2.212], [-2.173, 3.764, -2.212], [-6.519, -1.255, -1.332], [-2.173, 6.273, -1.332], [-4.346, 2.509, -1.332], [-6.519, -1.255, 1.332], [-2.173, 6.273, 1.332], [-4.346, 2.509, 1.332], [-4.346, 0.0, 2.212], [0.0, 0.0, 2.212], [-2.173, 3.764, 2.212], [-4.346, 0.0, 4.877], [0.0, 0.0, 4.877], [-2.173, 3.764, 4.877], [-6.519, -1.255, 5.757], [-2.173, 6.273, 5.757], [-4.346, 2.509, 5.757], [-6.522, -1.26, 8.442], [-2.176, 6.268, 8.442], [-4.349, 2.504, 8.442], [-2.176, 3.759, 9.277], [-0.003, -0.005, 9.274], [-4.349, -0.005, 9.274], [-2.182, 3.754, 11.954], [-0.008, -0.008, 11.95], [-4.355, -0.009, 11.949], [-2.184, 1.249, 13.232], [-4.357, -2.514, 13.232], [-0.011, 5.014, 13.232], [-2.183, -1.258, 15.019], [-4.356, 2.506, 15.019], [-0.01, 2.506, 15.019], [-4.354, -2.512, 15.937], [-2.182, 1.253, 15.937], [-0.01, 5.016, 15.938], [-2.183, 3.761, 16.854], [-4.356, -0.003, 16.85], [-0.01, -0.003, 16.85], [-0.011, 2.507, 17.629], [-2.182, -1.26, 17.628], [-4.354, 2.507, 17.629], [-2.183, 1.241, 18.669], [-4.365, -2.508, 18.669], [-0.002, 5.019, 18.67], [-0.028, 2.518, 20.255], [-2.182, -1.28, 20.254], [-4.335, 2.518, 20.254], [-2.18, 1.269, 21.376], [-4.338, -2.52, 21.374], [-0.022, 5.008, 21.377], [-2.182, 3.762, 22.172], [-4.353, -0.002, 22.047], [-0.006, -0.001, 22.048]]}, "structure_relaxed_in_r2scan": {"lattice_angstrom": [[0.0, 7.528, 0.0], [-6.519, -3.764, 0.0], [2.145, 3.757, 40.958]], "species": ["Ni", "Ni", "Ni", "In", "In", "In", "In", "In", "In", "Se", "Se", "Se", "Cd", "Cd", "Cd", "Se", "Se", "Se", "Cd", "Cd", "Cd", "Se", "Se", "Se", "Cd", "Cd", "Cd", "Se", "Se", "Se", "Cd", "Cd", "Cd", "Se", "Se", "Se", "Cd", "Cd", "Cd", "Se", "Se", "Se", "Cd", "Cd", "Cd", "Se", "Se", "Se", "Cd", "Cd", "Cd", "Se", "Se", "Se", "In", "In", "In", "In", "In", "In", "Ni", "Ni", "Ni", "In", "In", "In", "Ni", "Ni", "Ni", "In", "In", "In", "In", "In", "In", "Ni", "Ni", "Ni", "In", "In", "In"], "cartesian_positions_angstrom": [[-6.518, -1.21, -18.067], [-4.371, 2.509, -18.067], [-2.189, -1.229, -18.06], [-1.937, 1.403, -16.902], [-4.342, 4.762, -16.902], [-0.238, 5.172, -16.887], [-5.945, -0.924, -15.449], [-4.333, 1.868, -15.447], [-2.715, -0.926, -15.449], [-6.5, -1.232, -12.834], [-2.19, -1.232, -12.828], [-4.345, 2.501, -12.833], [0.002, 0.012, -11.982], [-2.17, 3.775, -11.982], [-4.345, 0.012, -11.847], [-2.171, 3.77, -9.32], [0.002, 0.006, -9.32], [-4.345, 0.006, -9.222], [-6.538, -1.26, -8.407], [-2.153, 6.269, -8.408], [-4.346, 2.539, -8.408], [-6.519, -1.255, -5.757], [-2.173, 6.273, -5.757], [-4.346, 2.509, -5.757], [-4.346, 0.0, -4.877], [0.0, 0.0, -4.877], [-2.173, 3.764, -4.877], [-4.346, 0.0, -2.212], [0.0, 0.0, -2.212], [-2.173, 3.764, -2.212], [-6.519, -1.255, -1.332], [-2.173, 6.273, -1.332], [-4.346, 2.509, -1.332], [-6.519, -1.255, 1.332], [-2.173, 6.273, 1.332], [-4.346, 2.509, 1.332], [-4.346, 0.0, 2.212], [0.0, 0.0, 2.212], [-2.173, 3.764, 2.212], [-4.346, 0.0, 4.877], [0.0, 0.0, 4.877], [-2.173, 3.764, 4.877], [-6.519, -1.255, 5.757], [-2.173, 6.273, 5.757], [-4.346, 2.509, 5.757], [-6.52, -1.259, 8.401], [-2.172, 6.268, 8.401], [-4.346, 2.503, 8.401], [-2.173, 3.758, 9.281], [0.004, -0.006, 9.285], [-4.344, -0.008, 9.285], [-2.174, 3.755, 11.936], [0.007, -0.004, 11.934], [-4.347, -0.017, 11.934], [-2.178, 1.247, 13.248], [-4.338, -2.523, 13.252], [-0.004, 5.013, 13.248], [-2.161, -1.262, 14.96], [-4.342, 2.488, 14.96], [0.013, 2.493, 14.962], [-4.346, -2.519, 16.029], [-2.172, 1.249, 16.03], [-0.003, 5.007, 16.031], [-2.188, 3.763, 16.846], [-4.361, 0.005, 16.827], [-0.019, -0.003, 16.827], [-0.016, 2.509, 17.596], [-2.202, -1.256, 17.603], [-4.368, 2.522, 17.604], [-2.183, 1.227, 18.707], [-4.386, -2.495, 18.714], [0.012, 5.028, 18.707], [-0.05, 2.53, 20.259], [-2.194, -1.291, 20.256], [-4.332, 2.534, 20.256], [-2.182, 1.266, 21.416], [-4.344, -2.518, 21.436], [-0.022, 5.009, 21.416], [-2.192, 3.767, 22.215], [-4.366, 0.009, 22.047], [-0.025, 0.002, 22.046]]}}], "notes_on_the_results": {"notes": ["in cell 1 the two interfaces together are rich in the semiconductor's anions, as the search could choose among a face's endings and add atoms; a real contact with fewer to draw on could have another barrier", "the search could add or remove atoms at the chemical potentials given, as if from a reservoir, and the interface energy includes what that gained; had the two crystals been their only source, with pure elements left over, the same cells would give 1.02 J/m², or less if those elements reacted in turn", "the calculated gap is 0.2 to 0.4 eV narrower than the measured one"]}, "run_times": ["structure search with the learned potential PET-MAD (81 atoms): 627 s on 16 vCPUs (AMD EPYC).", "r²SCAN relaxation in our DFT code (81 atoms): 121 s on 16 vCPUs (Intel Xeon).", "r²SCAN single point in our DFT code (81 atoms): 380 s on 16 vCPUs (AMD EPYC)."]}